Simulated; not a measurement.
{"formula": "Nb3V2W2", "space_group": "C2/m", "property": "electric field gradients and quadrupole couplings", "method": {"name": "r²SCAN", "program": "dft", "known_error": "In our tests on 74 crystals, 83 quadrupole couplings of various elements lay typically 10% from the measured ones, and within 25% four times in five, though small ones can be far off."}, "notes": ["The gradients are for atoms at rest. Vzz is the tensor's principal value of largest size. A coupling is the size of eQVzz/h, for the isotope's tabulated quadrupole moment Q (Stone, IAEA, INDC(NDS)-0833, 2021). A site's number counts its element's sites in the structure's order.", "Spin–orbit coupling is left out, which can move the gradients at and beside W. In our tests it moved some heavy elements' by next to nothing, and Bi's in Bi₂Se₃ by over half.", "We haven't compared a gradient at W with measurement, so the known error doesn't cover it."], "caution": "Some of these results are doubtful; see the notes after them.", "values": {"sites": {"Nb1": {"Vzz_1e21_V_per_m2": -3.53, "asymmetry": 0.17, "Vzz_axis": "at 35° to its shortest bond (to W)", "isotope": "93Nb", "quadrupole_coupling_size_MHz": 27.3, "highest_NQR_line_MHz": 4.54}, "Nb2": {"Vzz_1e21_V_per_m2": -3.43, "asymmetry": 0.14, "Vzz_axis": "at 37° to its shortest bond (to V)", "isotope": "93Nb", "quadrupole_coupling_size_MHz": 26.6, "highest_NQR_line_MHz": 4.42}, "V": {"Vzz_1e21_V_per_m2": 1.34, "asymmetry": 0.19, "isotope": "51V", "quadrupole_coupling_size_MHz": 1.69, "highest_NQR_line_MHz": 0.36}, "W": {"Vzz_1e21_V_per_m2": 6.17, "asymmetry": 0.12}}}, "structure": {"cell": {"a": 10.052, "b": 3.163, "c": 7.151, "beta": 98.74}, "sites": [["Nb", "2a", 0, 0, 0], ["Nb", "4i", 0.1377, 0, 0.4273], ["V", "4i", 0.4216, 0, 0.2837], ["W", "4i", 0.2815, 0, 0.8583]], "relaxed_in": "r²SCAN", "starting_structure": "a calculated one from the Alexandria database"}, "ground_state": {"method": "r²SCAN", "program": "dft", "energy_above_hull_meV_per_atom": 79, "magnetic_order": "none"}, "notes_on_the_results": {"notes": ["By Löwdin's projections, Nb1's d orbitals hold 4.41 electrons, and dxy + dx²−y² − (dxz + dyz)/2 − dz² is −0.03, with z along the axis of Vzz; Nb2's d orbitals hold 4.44 electrons, and dxy + dx²−y² − (dxz + dyz)/2 − dz² is 0.00, with z along the axis of Vzz. These counts move charge from anions to cations, so they compare only between sites with like neighbours, and to about 0.03 electron. A positive imbalance makes Vzz more positive, but uneven p orbitals, which aren't counted, often outweigh it.", "At V and W, a coarser mesh of k-points may change the gradient by up to a quarter, or by 0.04 × 10²¹ V/m² where it is small."]}, "run_times": {"this_property": ["r²SCAN single point with electric field gradients, 2 runs (7 atoms): 15 s (1,800 k-points) and 33 s (3,888 k-points) on 16 vCPUs (AMD EPYC).", "r²SCAN single point (7 atoms, 960 k-points): 14 s on 16 vCPUs (AMD EPYC).", "Together these used 17 vCPU-minutes."]}}